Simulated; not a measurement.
{"formula": "RuS2", "space_group": "Pa-3", "property": "Bader charges", "method": {"name": "r²SCAN, with Bader's analysis of the density", "program": "our DFT code", "known_error": "In our tests on over 100 crystals, our DFT code's and VASP's mean charges of an element differed by 0.01 e in the median, and by about 0.3 e at most, in perchlorates, where our DFT code's match a calculation with all the electrons."}, "notes": ["A Bader charge is not an oxidation state: in a salt it's usually smaller, and in an alloy it also counts how the atoms share the space.", "Our own script averages the atoms' charges, and gives any maximum of the density on a bond between two like atoms of a non-metal or metalloid to those atoms."], "values": {"mean_charges_e": {"Ru": 0.67, "S": -0.33}, "mean_basin_volumes_Å3": {"Ru": 13.7, "S": 15.5}}, "structure": {"cell": {"a": 5.632}, "sites": [["Ru", "4a", 0, 0, 0], ["S", "8c", 0.3878, 0.3878, 0.3878]], "relaxed_in": "r²SCAN", "starting_structure": "a measured one from the Crystallography Open Database"}, "ground_state": {"method": "r²SCAN", "program": "our DFT code", "energy_above_hull_meV_per_atom": 0, "magnetic_order": "none"}, "notes_on_the_results": {"notes": ["The remaining notes are on the crystal's structure and ground state.", "An estimate puts this formula's other structure higher. It rests on a stored DFT result in ABINIT's r²SCAN, shifted by a fit to the scale of our DFT code's r²SCAN. Only the shift depends on a structure that a learned potential relaxed.", "At its size, the gap in r²SCAN is typically 20 to 40% too narrow, by our tests, and can be under half the real one."]}, "run_times": {"this_property": ["Our DFT code, r²SCAN single point with Bader charges (12 atoms, 250 k-points): 8 s on 4 vCPUs (AMD EPYC)."]}}